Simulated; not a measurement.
{"formula": "Sr(SCN)2", "space_group": "C2/c", "property": "point defect", "of": {"defect": "N vacancy"}, "method": {"name": "r²SCAN supercell at one k-point, searched from several starting structures in PBEsol, corrected for its size, and set against HSE06's band edges", "program": "VASP 6.6.1, with our DFT code for the band edges and the permittivity, and pydefect 0.10.1 for the correction", "known_error": "Seven anion vacancies' levels were 0.6 eV from measured ones on average; formation energies were 0.5 eV off for Schottky and Frenkel pairs, nearly all in halides, and a like calculation of neutral oxygen vacancies was 0.8 eV off."}, "notes": ["Charges from +3 to −3 were calculated, in a supercell of 56 atoms whose images lie 10.5 Å apart. There, at one mean-value k-point, away from Γ, VASP relaxed 13 defect structures with PBEsol, and then, with r²SCAN, the best at each charge that the defect held. A relaxation stops, often at its first step in the second functional, once it is predicted to gain under 4 meV more in the first or 8 meV in the second, and that gain is counted. One that runs out of steps may have up to 50 meV left. The size correction (after Kumagai and Oba) uses a static permittivity of 5.4 to 6.9 by axis.", "The remaining notes are on the crystal's structure and ground state.", "The gap in r²SCAN is typically 20 to 30% too narrow, by our tests."], "caution": "Some of these results are doubtful; see the notes after them.", "structure": {"cell": {"a": 10.012, "b": 6.613, "c": 8.127, "beta": 90.42}, "sites": [["Sr", "4e", 0, 0.095, 0.25], ["C", "8f", 0.1182, 0.3594, 0.8957], ["N", "8f", 0.0592, 0.2187, 0.9467], ["S", "8f", 0.2012, 0.4502, 0.3228]], "relaxed_in": "r²SCAN", "starting_structure": "a measured one from the Crystallography Open Database"}, "values": {"host_band_gap_eV": 5.01, "stable_charges": [1, 0, -2, -3], "further_charges_may_be_stable": true, "transition_levels": [{"charges": "+1/0", "above_valence_band_eV": 2.14, "below_conduction_band_eV": 2.87}, {"charges": "0/-2", "above_valence_band_eV": 3.5, "below_conduction_band_eV": 1.51}, {"charges": "-2/-3", "above_valence_band_eV": 4.71, "below_conduction_band_eV": 0.29}], "formation_energy_with_fermi_level_at_valence_band_top_eV": {"+1": 1.4, "0": 3.54, "-1": 7.05, "-2": 10.53, "-3": 15.24}, "formation_energy_with_fermi_level_in_mid_gap_eV": 3.54, "growth_for_these_energies": {"chemical_potentials_from_elements_at_0_K_eV": {"N": 0.0}, "in_equilibrium_with": ["the phases into which the crystal would decompose, in its place"]}, "unpaired_electrons": {"+1": 0, "0": 1, "-2": 1, "-3": 0}, "capture_of_a_carrier": {"charge_before": 1, "captures": "electron", "zero_phonon_line_eV": 2.87, "relaxation_energy_eV": 0.76, "mean_phonon_energy_meV": 77, "huang_rhys_factor": null, "classical_barrier_to_nonradiative_capture_eV": 1.45, "emission_peak_if_radiative_eV": 2.1, "emission_width_at_300_K_eV": 0.6}}, "ground_state": {"method": "r²SCAN", "program": "our DFT code", "energy_above_hull_meV_per_atom": 144, "magnetic_order": "none"}, "notes_on_the_results": {"notes": ["Aligned by the mean electrostatic potential, HSE06's valence-band top lies 0.41 eV below r²SCAN's, and its conduction-band bottom 0.35 eV above r²SCAN's, whose gap is 4.25 eV with the supercell's settings. Unless it is said below, a deep level stays put while those edges move, so its depth changes by that edge's shift.", "The level (0/−2) takes more than one electron at once, but there the charge −1 lies 0.02 eV higher, so near that a negative U isn't shown.", "At a charge of +1, one S atom nearby moves 1.1 Å towards the site, and then has 1 C at 1.53 Å. At a charge of 0, with one unpaired electron and 64% of the atoms' spin on one C, its nearest C (at first 1.18 Å away) moves about 0.85 Å inwards. At a charge of −2, with one unpaired electron and 71% of the atoms' spin on one C and one N, one C atom nearby moves 1.2 Å, and then has 1 C at 1.47 Å and 1 S at 1.78 Å, while one other C atom moves 1.0 Å towards the site. At a charge of −3, one C atom nearby moves 1.2 Å, and then has 1 C at 1.41 Å, while one other C atom moves 1.1 Å towards the site.", "By these energies the crystal can't form from N₂ at 1000 K and 1 bar (−1.03 eV for N), so, of the growths that its competing phases allow, the one that needs the least of that gas is taken, whether or not it is the best. These energies put the crystal 140 meV per atom above its competing phases of other formulas, so it is taken as level with them, which narrows the chemical potentials' range or fixes them.", "At a charge of +1 the defect can capture an electron from the conduction-band bottom, which frees 2.87 eV. The atoms then move, by 4.1 amu^½ Å in mass-weighted distance, and give 0.76 eV to phonons, so the emission peaks at 2.10 eV. Of that relaxation, 0.30 eV is the correction for the cell's size, mostly for the ions' polarisation beyond it. The motion and its forces are only those within the cell. By the forces that set off that motion, the phonons' mean energy is 77 meV, and so the Huang–Rhys factor is 10.0. That makes the band 0.57 eV wide at half its height in the cold, and 0.60 eV at 300 K. The two states' parabolas cross 1.4 eV up, which is the classical barrier to capture without light. Any error in HSE06's gap passes into these energies. Stiff modes rule the phonons' mean energy, and far softer ones the atoms' motion, so that Huang–Rhys factor can't be trusted. The electron is taken from its band's edge, though by this method it first traps itself in this crystal, by 0.92 eV, which would lower the zero-phonon line by as much. In our tests in GaN, this method's emission peaks were 0.15 to 0.9 eV too low.", "That near the conduction-band bottom, and at so high a charge, (−2/−3) may not lie in the gap at all, given the error of the correction for the cell's size.", "No growth is in equilibrium with so unstable a crystal. Its own atoms' chemical potentials are on average 0.14 eV higher than those that are used, and one element's may be many times that, which would shift the formation energies, but not the levels.", "The size correction reaches 2.6 eV, so the energy at a charge of −3 is less sure. The level (−2/−3) lies inside r²SCAN's own conduction band, and would leave the gap if it moved with that edge to HSE06's. By this method, the last electron at a charge of −3 is bound hardly more deeply, if at all, than one that traps itself in the perfect crystal, which gains 0.92 eV with its self-interaction avoided. So it may belong or pass to the host, and that charge may not be stable. Only the nearest neighbours are listed, so longer bonds may be left out. HSE06 often makes so wide a gap too narrow, by a few tenths of an eV or, in the widest, by over 2 eV, so levels may lie further from one edge or both than is given, and one just inside the true gap may be missed. The edges' error also passes into the formation energies of charged states, and of those with a shallow or localised carrier."]}, "run_times": {"this_property": ["Our DFT code, r²SCAN single point (14 atoms, 45 k-points): 9 s on 4 vCPUs (AMD EPYC).", "Our DFT code, HSE06 single point with band energies (14 atoms, 24 k-points, bands at 8 k-points): 95 s on 16 vCPUs (AMD EPYC).", "Our DFT code, r²SCAN single point with band energies (14 atoms, 75 k-points, bands at 4 k-points): 10 s on 4 vCPUs (AMD EPYC).", "Our DFT code, r²SCAN DFPT Γ-point phonons, permittivity and Born charges with their ground state (14 atoms, 45 k-points, further k-points of its own for the field's response): 19 s on 16 vCPUs (AMD EPYC).", "pydefect, finite-size charge corrections, 15 runs: 2 to 3 s each on 4 vCPUs, summing to 35 s.", "Its runs, timed or not, include those on the perfect crystal, and any on an element, but not those behind its hull of competing phases."]}}